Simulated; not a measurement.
{"formula": "Ca8Pd2Bi", "space_group": "C2/m", "property": "optical response and colour of a metal", "method": {"name": "r²SCAN", "program": "dft", "known_error": "In our tests on 21 metals, its reflectance near 633 nm missed the measured one by 4 percentage points in the median, but by 19 to 28 in copper, TiN and AuAl₂, and in an earlier test by 38 in VN."}, "notes": ["The spectrum is that of independent particles, without local fields or spin–orbit coupling. The free electrons' damping isn't calculated, but taken as 0.1 eV. The transitions between bands are smeared by 0.1 eV, and their lifetimes, which would smooth peaks and dips, are left out.", "A reflectance is a flat surface's at normal incidence, and the colour is that of its mirror reflection in daylight. They and ε are means over polarisations. The film is free-standing and has that mean ε, and the sunlight is AM1.5G. The sphere is far smaller than the wavelength, and a value for a range is a mean over photon energy.", "The lowest plasmon is taken as the first energy at which ε₁ rises through zero with an ε₂ under 2, or under 5 if that zero is sharp. The strongest peak of energy loss can lie far higher. Over 8 eV ε₁ often grazes zero, so the plasmon can be many eV wide, and another zero could have counted. Its energy hasn't been tested against measurement."], "structure": {"cell": {"a": 9.274, "b": 13.685, "c": 5.672, "beta": 103.72}, "sites": [["Ca", "4g", 0, 0.2436, 0], ["Ca", "4i", 0.3814, 0, 0.2001], ["Ca", "8j", 0.1993, 0.1346, 0.5855], ["Pd", "4h", 0, 0.3141, 0.5], ["Bi", "2a", 0, 0, 0]], "relaxed_in": "r²SCAN", "starting_structure": "a calculated one from the Alexandria database"}, "values": {"unscreened_plasma_energy_of_free_electrons_eV": 2.28, "least_unscreened_plasma_energy_over_polarisations_eV": 2.16, "polarisation_of_plasmon_and_onset": "in the direction in which the crystal conducts best", "lowest_plasmon_eV": 9.81, "interband_onset_eV": null, "reflectance_percent": {"450 nm": 42, "550 nm": 45, "633 nm": 58, "650 nm": 59}, "permittivity_at_633_nm": {"ε1": -5.6, "ε2": 8.8}, "interband_ε2": {"0.5 eV": 48, "0.75 eV": 43, "1 eV": 28, "1.25 eV": 24, "1.5 eV": 17, "2 eV": 8.3, "3 eV": 5.8, "5 eV": 4.1}, "plasmonic_quality_−ε1/ε2_at_633_nm": 0.63, "colour_CIELAB": {"L*": 75, "a*": 7, "b*": 7, "C*": 9}, "sunlight_absorbed_by_an_opaque_piece_percent": 44, "daylight_through_a_10_nm_film_percent": 48, "width_of_hyperbolic_range_eV": 0.0, "absorption_of_a_small_sphere_in_water_um2_per_um3": {"400 to 700 nm": 34, "700 to 1350 nm": 7.3}, "mean_interband_ε2_from_800_to_2500_nm": 31}, "ground_state": {"method": "r²SCAN", "program": "dft", "energy_above_hull_meV_per_atom": 91, "magnetic_order": "none"}, "notes_on_the_results": {"notes": ["The free electrons' plasma energy is 2.28 eV (2.4 at 8° from a, 2.3 nearly perpendicular to the ab plane and 2.2 along b). The plasmon is given for light polarised in the direction in which the crystal conducts best. That polarisation's ε₁ first rises through zero at 3.19 eV, but with an ε₂ of 4.8 that is too damped to count as a plasmon. With such a loss a zero counts only if its width is under a fifth of its energy, and this one's width is more than that energy. The lowest zero that is sharp, or has little loss, is the plasmon at 9.81 eV.", "For light polarised in the direction in which the crystal conducts best, the ε₂ of the transitions between bands is already over 1 at 0.3 eV, the lowest energy that is looked at, so no onset is given. A clear window, in which it stays under 1 just above the plasmon, is looked for only where the plasmon lies under 5 eV.", "At 633 nm, depending on the polarisation, the reflectance runs from 54 to 62%, a contrast of 8 points.", "The absorption of a small sphere of it in water has no strong, clear peak between 0.5 and 5 eV, but rises to 88 μm² per μm³ by 5 eV. The sphere's plasmon needs ε₁ near −3.5 and a small ε₂.", "From 3.98 eV to 4.42 eV, ε₁ is negative for one polarisation and positive for another, and that is the widest of several such stretches. But to count as hyperbolic it has to be larger in size than ε₂ in both, and no such range is 0.05 eV wide. Within that stretch it comes nearest at 4.20 eV, where ε is −2.1 + 4.2i along c and 0.48 + 4.4i perpendicular to the bc plane."]}, "run_times": {"this_property": ["r²SCAN single point with independent-particle optics (11 atoms, 200 k-points, 100-point k-mesh for the optics, 211 bands, k·p interpolation between the k-points): 63 s on 16 vCPUs (AMD EPYC)."]}}